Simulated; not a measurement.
{"material": "amorphous SiO₂/largely crystalline HfO₂ with an oxide layer of 75% Be and 25% Y", "family": "dipole layers between amorphous silica and largely crystalline hafnia", "design": {"dopant": "Be", "codopant": "Y", "share": 25}, "added_cations_1e14_per_cm2": {"Be": 5.44, "Y": 1.81}, "method": "Learned potentials made this structure. NEP89 quenched the two films, and PET-MAD relaxed them, and then, with every mass set to 25 u, melted the middle of the stack at 5000 K, held it at 3200 K for 4.5 ps, cooled it to 1400 K in 9 ps and then to 100 K, and relaxed it. r²SCAN at 500 eV (PAW, Γ point, dipole correction) then relaxed it for up to 12 steps, towards 0.12 eV/Å. Atoms tagged 0 stayed where the potentials put them, and those tagged 2 moved as one body. The undoped stacks' and crystalline oxides' values were calculated beforehand in the DFT code, with the same PAW files. A threshold shift is the vacuum step of a blank, which is the same stack with a layer of HfO₂, less this stack's.", "check_against_measurements": "This method missed its check: for six elements, differences between mean shifts were 0.32 V off, where 0.25 was allowed and predicting no change gives 0.44. That supports a large change's direction, and not its size. The other quantities are unchecked. No measured shift was compared for Be. Measured with Y alone, in other stacks: −0.14 V for 0.1 nm of its oxide, and −0.22 V for 0.7 nm (Zheng et al., IEEE Transactions on Electron Devices, 2022).", "limits": "There is no silicon channel, gate metal or fixed charge, and the layer was put at the interface by hand. The potentials have no explicit long-range electrostatics. PET-MAD's energies favour large dipoles more than r²SCAN's do, so it probably exaggerates differences between layers. The slab's free faces can set its gap. The melt's height is fixed by an assumed volume for each oxide, which the added thickness mostly repeats.", "note": "This is one small glass. Its step scatters from glass to glass by 0.6 to 1.2 V, depending on the layer, so only the mean of many is a prediction. A state's shares are as the DFT code divides it among the atoms, and another division would give other shares.", "zero_of_the_shifts": "The blank only adds HfO₂ to HfO₂, which should shift nothing, yet its vacuum step lies 0.26 ± 0.05 V from that of the stack with no layer, for an unknown cause. So the zero of these shifts is unsure by about that much, and those from the blank were mostly more negative than the measured ones. This layer's mean shift is negative from the blank and positive from the stack with no layer, so the calculation doesn't show which way it moves a threshold.", "threshold_shift_of_all_cells_V": {"mean": -0.084, "standard_error": 0.073, "cells": 128, "mean_from_the_stack_with_no_layer": 0.18}, "r2SCAN": {"vacuum_step_hafnia_less_silica_eV": -2.815, "slab_gap_eV": 2.759, "highest_filled_state_shares": {"O": 0.94, "Si": 0.03, "Hf": 0.0, "Be": 0.03, "Y": 0.0}, "lowest_empty_state_shares": {"O": 0.4, "Si": 0.0, "Hf": 0.6, "Be": 0.0, "Y": 0.0}, "threshold_shift_V": 1.256, "largest_force_left_eV_per_angstrom": 0.108, "dopants": {"Be": {"effective_coordination_number": 3.43, "oxygen_bond_angstrom": 1.623, "share_of_its_oxygens_on_Si": 0.56, "share_of_its_oxygens_on_Hf": 0.44}, "Y": {"effective_coordination_number": 5.08, "oxygen_bond_angstrom": 2.285, "share_of_its_oxygens_on_Si": 0.55, "share_of_its_oxygens_on_Hf": 0.64}}, "Si_O_Si_bridges": 39, "oxygens_on_one_Si": 18, "O_O_bonds": 0}, "structure_from_the_learned_potentials": {"cell_angstrom": [10.5, 10.5, 28.0], "elements": "O O Si O O O O Si Si O O Si O O O Si O O Si Si Si O O Si O O O Si O O Si Si O O O O O Si Si O O O Si Si O O Si O O Si O O O O O O O O O Si O Si Si O O O O Si Si O O Si O Hf O Hf O Hf Hf O O Hf Hf O O O O Hf O O O O O O O Hf O Hf O Hf O Hf O O Hf O O Hf O O O Hf O Hf O O O O O Hf O O O Hf O O O O Hf Hf O Hf Hf Hf O O O Hf O O O O O Hf O Be O O Be Be O O Be Be O O O Be O Y Y", "tags": "01110100010100111001001000001100110001001010111011101010000110101111011111221112112122221122211211111212211122222222111112111212122112122221122211111111111111111", "positions_angstrom": [[2.293, 9.936, 7.273], [7.87, 0.168, 10.134], [2.954, 2.042, 11.737], [2.626, 5.876, 10.655], [10.026, 10.475, 7.479], [8.151, 6.022, 10.132], [7.614, 9.796, 6.17], [3.198, 8.731, 6.679], [0.568, 2.601, 8.746], [4.355, 2.02, 16.803], [9.346, 1.275, 5.382], [1.225, 0.5, 15.657], [1.461, 1.271, 8.754], [9.196, 4.045, 5.513], [4.756, 5.466, 13.792], [6.637, 6.515, 9.794], [3.334, 2.294, 13.322], [6.15, 9.936, 8.325], [1.002, 10.329, 8.173], [6.322, 5.528, 14.147], [3.392, 6.002, 7.555], [3.493, 7.612, 7.832], [9.117, 8.326, 14.749], [0.441, 7.893, 5.879], [5.853, 1.203, 6.364], [0.282, 7.858, 7.52], [1.754, 5.787, 7.622], [6.083, 5.442, 6.821], [5.46, 6.091, 10.794], [5.555, 0.097, 10.916], [0.398, 6.431, 8.331], [9.341, 2.633, 6.302], [6.954, 7.025, 13.954], [3.544, 3.274, 10.817], [2.081, 8.043, 5.607], [0.166, 2.857, 7.204], [4.703, 9.292, 6.197], [2.913, 4.44, 9.869], [6.062, 10.117, 6.709], [10.09, 9.16, 5.298], [3.872, 8.183, 11.447], [6.029, 2.026, 8.824], [2.598, 7.164, 11.701], [9.2, 10.286, 6.073], [1.046, 9.352, 9.44], [1.486, 3.829, 9.314], [0.368, 9.24, 10.865], [9.614, 5.577, 7.735], [9.483, 2.462, 12.531], [3.306, 5.832, 14.439], [9.932, 2.337, 9.892], [6.267, 6.156, 8.264], [3.073, 0.525, 11.338], [4.55, 5.86, 6.354], [10.5, 0.166, 11.5], [10.116, 6.56, 5.367], [7.469, 5.895, 6.048], [5.995, 3.833, 6.825], [8.076, 2.392, 7.282], [6.399, 0.507, 9.565], [1.327, 1.978, 16.568], [9.087, 5.544, 6.158], [10.34, 1.772, 11.359], [3.85, 4.76, 8.525], [1.27, 8.167, 11.682], [2.483, 6.479, 13.182], [6.627, 8.107, 10.307], [8.234, 7.925, 13.421], [6.465, 2.39, 7.307], [1.315, 2.445, 11.772], [0.148, 6.448, 9.935], [9.324, 6.869, 10.824], [6.351, 4.818, 19.018], [8.054, 0.431, 18.599], [4.583, 0.544, 20.693], [8.075, 1.805, 22.272], [7.636, 9.166, 12.51], [1.111, 6.198, 18.504], [2.801, 3.403, 17.353], [6.321, 2.956, 22.701], [1.062, 4.613, 17.177], [7.95, 2.684, 13.84], [9.821, 4.391, 21.17], [6.455, 1.766, 18.335], [4.582, 5.793, 20.687], [9.828, 0.515, 22.646], [1.071, 0.549, 20.688], [4.577, 7.053, 22.269], [3.513, 7.018, 15.575], [7.828, 9.456, 17.245], [9.83, 8.206, 22.699], [8.078, 8.521, 20.886], [4.579, 8.52, 20.88], [6.254, 9.821, 19.112], [5.918, 7.272, 17.698], [4.575, 1.805, 22.272], [2.702, 1.939, 18.763], [4.585, 5.943, 18.62], [9.863, 9.908, 19.108], [6.186, 3.392, 17.067], [4.815, 9.605, 17.12], [1.072, 1.806, 22.271], [1.05, 7.664, 16.908], [1.072, 3.273, 20.879], [1.074, 7.056, 22.266], [9.665, 1.78, 18.26], [8.234, 6.744, 16.805], [9.95, 3.37, 17.098], [6.331, 0.515, 22.644], [4.574, 3.267, 20.877], [2.824, 5.764, 22.631], [9.827, 9.643, 21.172], [8.07, 5.799, 20.689], [2.823, 4.386, 21.167], [8.072, 3.272, 20.881], [1.066, 5.796, 20.686], [7.162, 4.4, 13.375], [2.805, 4.69, 19.049], [4.922, 10.03, 13.175], [9.536, 8.334, 16.722], [2.686, 9.901, 18.768], [2.825, 8.203, 22.697], [2.625, 10.195, 15.735], [4.504, 0.66, 18.422], [3.002, 7.194, 18.472], [6.325, 5.764, 22.645], [9.903, 4.599, 19.038], [6.325, 8.205, 22.702], [2.994, 8.461, 16.797], [6.33, 9.639, 21.175], [8.083, 0.548, 20.69], [0.996, 0.62, 18.571], [8.293, 5.722, 18.592], [6.323, 4.39, 21.171], [0.775, 0.953, 14.237], [9.822, 2.957, 22.699], [2.825, 0.514, 22.639], [8.076, 7.053, 22.273], [2.824, 2.955, 22.697], [4.471, 4.54, 17.204], [6.678, 2.421, 15.459], [1.077, 8.523, 20.875], [9.821, 5.765, 22.641], [2.828, 9.639, 21.172], [6.768, 1.271, 13.178], [5.236, 7.594, 11.055], [9.81, 7.135, 18.641], [9.621, 3.181, 15.152], [7.824, 9.251, 10.815], [6.189, 8.922, 17.736], [2.553, 4.488, 15.006], [9.358, 8.52, 10.577], [4.217, 10.047, 11.712], [6.746, 6.603, 16.502], [9.135, 6.886, 12.444], [8.118, 4.062, 17.344], [6.388, 5.299, 15.772], [6.328, 10.409, 12.467], [0.246, 10.21, 16.71], [1.102, 3.032, 13.944], [4.857, 1.162, 14.469]]}, "structure_after_r2SCAN": {"cell_angstrom": [10.5, 10.5, 28.0], "elements": "O O Si O O O O Si Si O O Si O O O Si O O Si Si Si O O Si O O O Si O O Si Si O O O O O Si Si O O O Si Si O O Si O O Si O O O O O O O O O Si O Si Si O O O O Si Si O O Si O Hf O Hf O Hf Hf O O Hf Hf O O O O Hf O O O O O O O Hf O Hf O Hf O Hf O O Hf O O Hf O O O Hf O Hf O O O O O Hf O O O Hf O O O O Hf Hf O Hf Hf Hf O O O Hf O O O O O Hf O Be O O Be Be O O Be Be O O O Be O Y Y", "tags": "01110100010100111001001000001100110001001010111011101010000110101111011111221112112122221122211211111212211122222222111112111212122112122221122211111111111111111", "positions_angstrom": [[2.293, 9.936, 7.273], [7.818, 0.206, 10.127], [2.835, 2.048, 11.702], [2.575, 5.895, 10.609], [10.026, 10.475, 7.479], [8.104, 6.002, 10.147], [7.614, 9.796, 6.17], [3.198, 8.731, 6.679], [0.568, 2.601, 8.746], [4.153, 2.26, 16.555], [9.346, 1.275, 5.382], [0.986, 0.678, 15.38], [1.461, 1.271, 8.754], [9.196, 4.045, 5.513], [4.59, 5.626, 13.631], [6.596, 6.504, 9.798], [3.162, 2.321, 13.292], [6.15, 9.936, 8.325], [1.002, 10.329, 8.173], [6.165, 5.66, 13.947], [3.392, 6.002, 7.555], [3.493, 7.612, 7.832], [9.004, 8.495, 14.615], [0.441, 7.893, 5.879], [5.853, 1.203, 6.364], [0.282, 7.858, 7.52], [1.754, 5.787, 7.622], [6.083, 5.442, 6.821], [5.4, 6.094, 10.784], [5.464, 0.084, 10.853], [0.398, 6.431, 8.331], [9.341, 2.633, 6.302], [6.825, 7.158, 13.855], [3.481, 3.277, 10.812], [2.081, 8.043, 5.607], [0.166, 2.857, 7.204], [4.703, 9.292, 6.197], [2.886, 4.448, 9.847], [6.062, 10.117, 6.709], [10.09, 9.16, 5.298], [3.787, 8.18, 11.421], [6.029, 2.026, 8.824], [2.489, 7.189, 11.636], [9.2, 10.286, 6.073], [1.036, 9.351, 9.434], [1.455, 3.845, 9.31], [0.281, 9.261, 10.817], [9.614, 5.577, 7.735], [9.328, 2.556, 12.365], [3.154, 5.917, 14.331], [9.858, 2.334, 9.795], [6.267, 6.156, 8.264], [2.977, 0.528, 11.325], [4.55, 5.86, 6.354], [10.378, 0.181, 11.435], [10.116, 6.56, 5.367], [7.469, 5.895, 6.048], [5.995, 3.833, 6.825], [8.076, 2.392, 7.282], [6.355, 0.523, 9.545], [1.109, 2.182, 16.242], [9.087, 5.544, 6.158], [10.212, 1.78, 11.27], [3.85, 4.76, 8.525], [1.173, 8.201, 11.658], [2.257, 6.474, 13.098], [6.57, 8.101, 10.282], [8.136, 8.028, 13.32], [6.465, 2.39, 7.307], [1.196, 2.454, 11.671], [0.109, 6.457, 9.935], [9.27, 6.891, 10.785], [6.112, 5.068, 18.728], [7.81, 0.68, 18.3], [4.338, 0.779, 20.389], [7.83, 2.041, 21.968], [7.545, 9.25, 12.413], [0.893, 6.419, 18.229], [2.577, 3.664, 17.003], [6.076, 3.192, 22.397], [0.804, 4.866, 16.874], [7.76, 2.801, 13.622], [9.576, 4.627, 20.866], [6.21, 2.009, 18.128], [4.337, 6.029, 20.384], [9.583, 0.751, 22.342], [0.826, 0.785, 20.384], [4.332, 7.289, 21.965], [3.308, 7.119, 15.45], [7.565, 9.725, 16.944], [9.585, 8.442, 22.395], [7.833, 8.757, 20.582], [4.334, 8.756, 20.576], [6.009, 10.039, 18.814], [5.631, 7.546, 17.345], [4.33, 2.041, 21.968], [2.441, 2.155, 18.447], [4.358, 6.191, 18.304], [9.604, 10.096, 18.793], [5.964, 3.609, 16.808], [4.61, 9.92, 16.776], [0.827, 2.042, 21.967], [0.852, 7.921, 16.697], [0.826, 3.509, 20.575], [0.829, 7.292, 21.962], [9.452, 1.993, 17.999], [7.982, 7.002, 16.588], [9.73, 3.586, 16.84], [6.086, 0.751, 22.34], [4.329, 3.503, 20.573], [2.579, 5.999, 22.327], [9.582, 9.879, 20.868], [7.825, 6.035, 20.385], [2.578, 4.622, 20.863], [7.827, 3.508, 20.577], [0.821, 6.032, 20.382], [6.983, 4.532, 13.166], [2.561, 4.927, 18.738], [4.843, 10.021, 13.121], [9.33, 8.582, 16.592], [2.467, 10.111, 18.477], [2.58, 8.439, 22.393], [2.376, 10.366, 15.477], [4.267, 0.917, 18.142], [2.779, 7.44, 18.256], [6.08, 6.0, 22.341], [9.684, 4.825, 18.761], [6.08, 8.441, 22.398], [2.791, 8.67, 16.567], [6.085, 9.875, 20.871], [7.838, 0.784, 20.386], [0.78, 0.844, 18.273], [8.053, 5.928, 18.3], [6.078, 4.626, 20.868], [0.494, 1.104, 13.972], [9.577, 3.193, 22.395], [2.58, 0.75, 22.335], [7.831, 7.289, 21.969], [2.579, 3.191, 22.393], [4.254, 4.768, 16.933], [6.522, 2.566, 15.274], [0.832, 8.759, 20.571], [9.576, 6.001, 22.337], [2.583, 9.875, 20.868], [6.622, 1.336, 13.038], [5.156, 7.599, 11.0], [9.586, 7.341, 18.391], [9.399, 3.364, 14.914], [7.746, 9.272, 10.747], [5.956, 9.195, 17.408], [2.46, 4.545, 14.922], [9.284, 8.532, 10.498], [4.133, 10.05, 11.66], [6.519, 6.859, 16.182], [9.055, 6.955, 12.409], [7.902, 4.246, 17.113], [6.218, 5.456, 15.578], [6.228, 10.432, 12.381], [0.003, 10.442, 16.458], [0.901, 3.184, 13.763], [4.725, 1.169, 14.39]]}, "run_times": ["melt and quench of 2 cells with the learned potential PET-MAD, 64 runs (161 atoms): 2,073 to 7,025 s each on 4 vCPUs (AMD EPYC, Intel Xeon).", "r²SCAN relaxation, 128 runs (161 atoms): 112 to 794 s each on 16 vCPUs (AMD EPYC, Intel Xeon).", "HSE06 single point, 4 runs (161 atoms): 350 to 705 s each on 16 vCPUs (AMD EPYC, Intel Xeon)."]}